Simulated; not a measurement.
{"formula": "Cs3Bi2I6Cl3", "space_group": "P-3m1", "property": "an insulator's band gap by Slater's half-occupation idea, a semilocal stand-in for GW", "method": {"name": "the DFT-1/2 method, starting from the crystal as relaxed in r²SCAN+rVV10", "program": "VASP 6.6.1; Quantum ESPRESSO 7.5 for the free atoms' tabulated potentials", "run_in": "PBEsol-1/2", "in_general": "Ferreira, Marques and Teles's method (2008) adds to PBEsol the change in an atom's potential on losing half an electron, cut off to give the widest gap. It is self-consistent, without spin–orbit coupling. Against Tran and Blaha's measured gaps (2017), ours average 0.3 eV too wide for 32 semiconductors (at worst 1.0), and too narrow for five wide-gap oxides (0.5), seven wide-gap halides (1.0), and copper(I) oxide and halides (0.9). Quantum ESPRESSO's atomic code gives that change in the potential, and VASP the levels. Our own scripts trim the change, add it to the PAW data, choose the shells and radii, and find the band edges.", "caveats": ["Its base functional and its rule for d shells were kept here partly because the alternatives overshot measured gaps further, and this crystal may have been among those compared."]}, "values": {"band_gap_in_PBEsol-1/2_in_eV": 2.65, "excess_of_the_least_direct_gap_over_the_band_gap_in_PBEsol-1/2_in_eV": 0.03}, "structure": {"cell": {"a": 8.231, "c": 9.941}, "sites": [["Cs", "1a", 0, 0, 0], ["Cs", "2d", "1/3", "2/3", 0.3148], ["Bi", "2d", "1/3", "2/3", 0.8353], ["I", "6i", 0.163, 0.837, 0.67], ["Cl", "3e", 0.5, 0, 0]], "relaxed_in": "r²SCAN+rVV10", "starting_structure": "a calculated one, made by putting other elements into a structure from the Materials Project or the Crystallography Open Database and relaxing it with the learned potential PET-OMat"}, "notes_on_the_results": {"notes": ["Band gap in PBEsol-1/2, by VASP, on the structure that r²SCAN+rVV10 gave: 2.65 eV, indirect, from a point near k = (0.13, 0.07, 0) to Γ. At their nearest, the two edges' k-points lie 0.16 Å⁻¹ apart. The least direct gap is 2.68 eV, at Γ. Here k is in the reciprocal axes of the conventional cell.", "In plain PBEsol, the valence top's projection on the atoms' orbitals is 82% I p. Half an electron was taken from I 5p.", "The radius was scanned on a coarser k-mesh, where plain PBEsol gives a gap of 1.91 eV. With I 5p's potential cut off at 1.73, 2.02 and 2.37 Å, the gap is 2.54, 2.65 and 2.56 eV, so 2.04 Å was taken, at the peak of a curve through those.", "With the correction, Cl 3p holds 23% of the top on that mesh, short of the quarter from which a shell is corrected. Correcting it too would give 3.00 eV there, in place of 2.65. With the correction, Bi 6s holds 23% of the top on that mesh, short of the quarter from which a shell is corrected. Correcting it too would give 2.78 eV there, in place of 2.65. That threshold is only a convention, and a like crystal may fall on its other side.", "With the correction, the projection is 53% I p, 24% Cl p and 23% Bi s at the valence top, and 67% Bi p and 15% I p at the conduction bottom. Spin–orbit coupling, which is left out, would lower a bottom of Bi p and narrow the gap.", "Band gap in r²SCAN+rVV10 itself, by our DFT code in the ground state: 2.26 eV, indirect, from a point near k = (0.12, 0.08, 0) to Γ."]}, "run_times": {"this_calculation": ["VASP, PBEsol-1/2 ground state and band-edge search, with the coarser runs that choose the correction (14 atoms, 18 k-points): 8.9 min on 16 vCPUs (AMD EPYC)."]}}